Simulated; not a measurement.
{"series": "Knocking H, kicked with any ligands of its own, off Si(100)-(2×1), with one H on each dimer atom, along the normal, after a modification (3 in the cell, or 2.5 per nm²)", "what_changes": "the modifier, and with it the site", "about": "These values are gathered from the members' own records, and the series may have further members that aren't given here. A pair of members is compared in the methods that have both. The methods disagree on it if two put it in opposite orders, each by more than any stated margin, and it's otherwise too close to tell if one is within that margin. Signs are counted likewise. A percentage is null where the mean size is within the margin. Agreement between methods doesn't show that they're right.", "quantities": [{"quantity": "the least kick that takes it off, in eV", "methods_and_checks": ["Molecular dynamics in r²SCAN in VASP, on few k-points, with each threshold found to within 3%. Where surfaces are compared, each has one site, chosen for its few bonds to the host, and beside a foreign atom if any is. It needn't be the easiest site. A group's atoms all get the same velocity, and the threshold for a recoil of just one of them could be quite different. A sample was searched again in other functionals. Three thresholds in r²SCAN were checked against electron-beam damage. A threshold's largest part is the energy to free an atom, which was checked by 24 elements' cohesive energies, without zero-point or spin–orbit terms. In r²SCAN those are a mean of 0.36 eV (6%) off, and the differences between elements 0.51 eV (25%), of which 94% have the right sign. The three thresholds meet the marks that were set beforehand, but those differences miss theirs, of 20%, so a comparison between elemental solids is rough."], "members": [{"member": "added HCl: H from atom 83, with 1 bond to Si", "r²SCAN": 4.06}, {"member": "added HF: H from atom 84, with 1 bond to Si", "r²SCAN": 3.61}]}, {"quantity": "the frozen removal energy, in eV", "methods_and_checks": ["In VASP, on few k-points. The energy to take the kicked atoms far away with every atom frozen, theirs and the slab's, as single points on the r²SCAN structure. The slab and the free atoms are each neutral, and each the lowest that a few starting spins led to. The other methods start from r²SCAN's electronic states, and only rVV10 has long-range dispersion. Nothing relaxes, so it's more than a desorption energy. It can't be measured."], "members": [{"member": "added HCl: H from atom 83, with 1 bond to Si", "r²SCAN": 3.72, "r²SCAN+rVV10": 3.73, "PBEsol": 3.7, "RPBE": 3.55, "HSE06": 3.7}, {"member": "added HF: H from atom 84, with 1 bond to Si", "r²SCAN": 3.51, "r²SCAN+rVV10": 3.53, "PBEsol": 3.51, "RPBE": 3.34, "HSE06": 3.49}], "agreement": {"margin": 0.1, "all methods": {"on_each_member's_sign": {"agree": 2, "disagree": 0}, "on_each_pair's_order": {"agree": 1, "disagree": 0}}, "r²SCAN+rVV10 against r²SCAN": {"on_each_member's_sign": {"agree": 2, "disagree": 0}, "on_each_pair's_order": {"agree": 1, "disagree": 0}, "mean_difference": 0.015, "mean_absolute_difference_as_percent_of_the_mean_size": 0.4, "mean_absolute_difference_in_changes_between_members_as_percent_of_their_mean_size": 4.8}, "PBEsol against r²SCAN": {"on_each_member's_sign": {"agree": 2, "disagree": 0}, "on_each_pair's_order": {"agree": 1, "disagree": 0}, "mean_difference": -0.01, "mean_absolute_difference_as_percent_of_the_mean_size": 0.3, "mean_absolute_difference_in_changes_between_members_as_percent_of_their_mean_size": 9.5}, "RPBE against r²SCAN": {"on_each_member's_sign": {"agree": 2, "disagree": 0}, "on_each_pair's_order": {"agree": 1, "disagree": 0}, "mean_difference": -0.17, "mean_absolute_difference_as_percent_of_the_mean_size": 4.7, "mean_absolute_difference_in_changes_between_members_as_percent_of_their_mean_size": 0.0}, "HSE06 against r²SCAN": {"on_each_member's_sign": {"agree": 2, "disagree": 0}, "on_each_pair's_order": {"agree": 1, "disagree": 0}, "mean_difference": -0.02, "mean_absolute_difference_as_percent_of_the_mean_size": 0.6, "mean_absolute_difference_in_changes_between_members_as_percent_of_their_mean_size": 0.0}}}]}